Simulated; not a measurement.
{"film": "amorphous InGaZnO₄ of low density (4.75 g/cm³)", "defect": "an oxygen vacancy", "method": "Plane-wave PAW DFT in VASP 6.6.1, with the potentials In_d, Ga_d_GW, Zn, O and H, at 450 eV, in a periodic amorphous cell of about 72 metal atoms, made self-consistent at the one k-point (¼, ¼, ¼). Each run begins with a rough one in PBEsol, which in a charged cell gives a BRMIX warning, as it starts from neutral atoms. Every run is a single point at a structure that r²SCAN relaxed in our DFT code, in a cell that a learned potential had quenched. A defect's structure is a minimum from a search about one site. It needn't be the lowest there, nor its charge the stable one. The cell has one defect for about 100 O, and a uniform background cancels any charge. Its O are matched to the perfect film's by the least movement, which also names any vacant site, and a distance from the defect is from the nearest of that site and its H. r²SCAN and LAK are meta-GGAs, and HSE06 is a screened hybrid. A quadrupole coupling, as NMR sees it, is C_Q = eQV_zz/h, where V_zz is the largest principal value in size of the electric field gradient at the nucleus, with the atoms at rest and no spin. η is that tensor's asymmetry, from 0 to 1, and near 1 the sign of C_Q means little. Q is 2.85783 for ²H, −25.58 for ¹⁷O, 772 for ¹¹⁵In, 107 for ⁷¹Ga and 122 for ⁶⁷Zn, in mb (Pyykkö, Mol. Phys. 116, 1328, 2018), the last good to 8%. The cores are frozen, so their polarisation is left out. The atoms described are any H, any hydroxyl's O, the nearest metal to any H on metal and, where electrons are trapped, the nearby metal or pair of metals whose spheres gain most s electrons in r²SCAN. Beside an H, those must also match the metals that hold the electrons in our DFT code. If that leaves no O or no metal, the most changed one is added, which is that within 4 Å whose 1s level the defect moves most, up or down. In, Ga and Zn count as bonded to O within 2.65, 2.35 and 2.5 Å, and to H within 2.45, 2.2 and 2.25, and H to O within 1.3.", "film's_making": "The film is modelled by 8 cubic, periodic and stoichiometric cells of 168 atoms, with no surface and no hydrogen of their own. A learned potential cooled each from a melt, at 10 K/ps from 1,900 to 700 K, in a swollen box that it then released, which left it less dense, with wider voids. r²SCAN relaxed the cells to zero pressure, though a cube keeps a shear stress of about 1 GPa, and aged them: it put a vacancy (neutral, and +2) or a proton at each O, or a hydride beside each metal atom, relaxed, undid that and relaxed again, and kept any form that was over 0.04 eV lower with no O–O or metal–metal bond. A wider search can still find lower ones. A sputtered or ALD film isn't made so, and its structure may differ.", "known_errors": "Against PySCF's r²SCAN with all electrons in 11 small molecules, the gradients at In, Ga and Zn were on average 10 to 12% too small with the usual potentials, and 2 to 4% with semicore ones, which free the next s and p shells. With either they were about 4% too small at O, and 3% too large at H. In four cells of amorphous InGaZnO₄, semicore potentials raised In's by 10%, Ga's by 9% and Zn's by 4%. No value here is corrected for that. In five defects' cells with the usual potentials, a cutoff of 600 eV or four k-points moved an element's in r²SCAN by under 1% on average. No larger cell was tried, and no second code has repeated a film.", "lab_check": "Against seven measured couplings of Zn, Ga and O in crystalline oxides and hydroxides, r²SCAN's median miss was 20%, which misses our bar of 15%, LAK's 20% and HSE06's 18%. r²SCAN's were 20 to 26% too small at three Ga, 43% at the one Zn, and up to 17% too large at three O. With semicore potentials, which we tried afterwards, its median miss was 18%. We found none at In or H, or in a film.", "series": "Quadrupole couplings: oxygen vacancies in amorphous InGaZnO₄ of low density (4.75 g/cm³)", "cell": {"name": "cell 6, site 152", "atoms_with_no_defect": "In24 Ga24 Zn24 O96", "side_Å": 13.84, "film's_density_g/cm³": 4.75}, "charge": "+2", "metals_about_the_vacant_site_in_the_perfect_film": "InGa", "atoms_within_4_Å_of_the_defect_or_described_below,_by_their_numbers_in_this_cell,_xyz_in_Å": "the vacant site: 0.00 0.00 0.00; O 152: 1.43 0.20 1.80; In 19: -0.93 -2.18 0.53; Ga 33: -0.44 1.72 -1.69; O 157: 1.12 1.01 -1.96; O 97: -0.66 -2.48 -1.49; In 10: 2.45 -1.40 0.94; O 137: 1.99 -1.66 -1.47; O 89: -2.15 1.21 -1.95; O 100: 0.90 -2.84 1.09; Ga 43: 1.51 -0.48 -2.90; Zn 62: 1.75 2.06 1.91; O 155: -0.53 3.42 -1.14; Zn 70: 0.82 -0.41 3.55; O 126: -1.99 -2.48 2.26", "about_this_form": ["The perfect film here is a lower form of the cell, to which the search for this defect led.", "The film doesn't go back once this defect is undone, so its changes include a lasting rearrangement."], "nuclei": [{"nucleus": "¹⁷O of atom 89", "is": "the most changed O within 4 Å", "neighbours_(and_how_many_O_each_metal_has)": "Ga at 1.81 Å (3 O), Ga at 1.91 Å (4 O), In at 2.22 Å (5 O)", "from_the_defect_Å": 3.14, "in_the_perfect_film": "Ga at 1.87 Å (4 O), Ga at 1.89 Å (4 O), In at 2.13 Å (5 O)", "moved_from_there_Å": 0.22, "in_the_perfect_film_in_r²SCAN": {"C_Q_MHz": 5.46, "η": 0.12}, "C_Q_MHz": {"r²SCAN": 5.02, "LAK": 4.62, "HSE06": 5.21}, "η": {"r²SCAN": 0.52, "LAK": 0.52, "HSE06": 0.52}}, {"nucleus": "⁷¹Ga of atom 33", "is": "the most changed metal within 4 Å", "neighbours": "O at 1.73, 1.79 and 1.81 Å; nearest metal Ga at 2.96 Å", "from_the_defect_Å": 2.45, "in_the_perfect_film": "O at 1.78, 1.85, 1.87 and 1.93 Å; nearest metal In at 3.01 Å", "moved_from_there_Å": 0.74, "in_the_perfect_film_in_r²SCAN": {"C_Q_MHz": -23.1, "η": 0.32}, "C_Q_MHz": {"r²SCAN": 60.0, "LAK": 60.1, "HSE06": 62.6}, "η": {"r²SCAN": 0.41, "LAK": 0.4, "HSE06": 0.42}}], "other_atoms_within_4_Å": {"columns": "the atom (and its neighbours), its distance from the defect in Å, C_Q in MHz in the perfect film in r²SCAN, the same here in r²SCAN, LAK and HSE06, and η here in r²SCAN", "rows": ["O 152 (InZn2) 2.31 5.99 4.55 4.06 4.76 0.56", "In 19 (4 O, was 5 O) 2.43 -206 623 609 659 0.23", "O 157 (Ga2, was InGa2) 2.48 6.05 -5.81 -5.37 -6.04 0.44", "O 97 (InGaZn) 2.97 4.41 4.21 3.92 4.37 0.91", "In 10 (5 O, was 4 O) 2.97 272 -260 -257 -275 0.74", "O 137 (In2GaZn, was InGaZn) 2.98 4.67 -2.23 -2.15 -2.31 0.73", "O 100 (In2GaZn) 3.17 -2.94 3.50 3.24 3.68 0.23", "Ga 43 (4 O) 3.30 -19.1 28.4 28.5 29.6 0.71", "Zn 62 (3 O) 3.31 49.8 48.2 48.9 49.1 0.37", "O 155 (In2Ga) 3.64 -3.86 5.40 5.06 5.62 0.70", "Zn 70 (4 O) 3.67 19.0 19.0 19.3 19.3 0.39", "O 126 (InGa2) 3.90 5.23 5.44 5.03 5.66 0.34"]}, "run_times": ["r²SCAN ground state, with core levels and field gradients, in VASP, 2 runs (167 to 168 atoms): 736 to 936 s each on 16 vCPUs (AMD EPYC, Intel Xeon).", "LAK ground state, with core levels and field gradients, in VASP (167 atoms): 1,307 s on 16 vCPUs (AMD EPYC).", "HSE06 ground state, with core levels and field gradients, in VASP (167 atoms): 5,047 s on 16 vCPUs (AMD EPYC)."]}